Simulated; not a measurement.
{"formula": "Na2Ag3Cl8", "space_group": "C2/m", "property": "altermagnetism and spin splitting", "method": {"name": "r²SCAN+rVV10", "program": "dft", "known_error": "Its classing of a given order agreed with a second analysis for all 137 antiferromagnets in our tests, so it is as sure as the calculated order and structure."}, "notes": ["These values belong to the calculated collinear order, which may well not be the real one, and another order would have others.", "The remaining notes are on the crystal's structure and ground state.", "Without a U, r²SCAN+rVV10 can turn an insulating oxide or halide with moments into a metal.", "r²SCAN+rVV10 can give a metal moments that are too large, or that the real one lacks, and can choose the wrong order."], "caution": "The crystal's structure or ground state is in some doubt; see the notes after the results.", "values": {"is_altermagnet": false, "largest_spin_moment_within_a_sphere_μB": 0.33}, "structure": {"cell": {"a": 13.396, "b": 7.166, "c": 6.941, "beta": 104.85}, "sites": [["Na", "4i", 0.2623, 0, 0.8308], ["Ag", "2a", 0, 0, 0], ["Ag", "4h", 0, 0.2527, 0.5], ["Cl", "4i", 0.1182, 0, 0.4425], ["Cl", "4i", 0.3782, 0, 0.5434], ["Cl", "8j", 0.1124, 0.2368, 0.9245]], "relaxed_in": "r²SCAN+rVV10", "starting_structure": "a calculated one from the Alexandria database"}, "ground_state": {"method": "r²SCAN+rVV10", "program": "dft", "energy_above_hull_meV_per_atom": 39, "magnetic_order": "antiferromagnetic", "kind_of_order_is_decided_in_this_method": false}, "notes_on_the_results": {"notes": ["In the calculated order, spins are parallel out to 6.38 Å, and opposed in all of the Ag2–Ag2 pairs at 6.70 Å and in all of the Ag1–Ag2 pairs at 6.94 Å. An element's sites are numbered as they come in the structure. The real crystal's pattern can be another.", "It isn't an altermagnet, since a translation takes one spin's atoms to the other's, which makes the two spins' bands the same at every k-point. None of the orders that were searched is one.", "The remaining notes are on the crystal's structure and ground state.", "The magnetic order is undecided, since the lowest states are too close to rank with confidence."]}}